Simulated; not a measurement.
{"formula": "Rb3YU2Te6", "space_group": "C2/m", "property": "refractive index and optical absorption", "method": {"name": "r²SCAN+rVV10 by independent particles, moved to HSE06's gap, without excitons, local fields, phonons or spin–orbit coupling", "program": "dft", "known_error": "In our test on PbTe, whose gap spin–orbit coupling nearly closes, this method falsely made it a solar cell of 28% efficiency."}, "notes": ["Spin–orbit coupling, which is left out, splits a partly filled f shell, and may change the gap and this spectrum markedly.", "The onsets share the error of HSE06's gap. We have no test on such magnets, and in our tests on four magnetic dioxides of actinides HSE06 missed the measured gap by 0.3 eV on average.", "Coordinates of k are in the reciprocal axes of the conventional cell.", "The remaining notes are on the crystal's structure and ground state.", "A partly filled 5f shell has several states in r²SCAN, and a calculation can end in one that is up to 0.1 eV per atom above the lowest, with another gap and another ranking of the magnetic orders.", "The ground state's moments on uranium are the spins alone, without the orbital moments that spin–orbit coupling brings. The real moments on uranium, and their order, may be quite different, or they may vanish.", "The ground state's two gaps alone don't show whether spin–orbit coupling has inverted the bands.", "With spin–orbit coupling a gap in r²SCAN+rVV10 is usually too narrow, unless the bands are inverted, so it needn't be nearer the real one than the gap without.", "r²SCAN+rVV10 can choose the wrong magnetic order, or give one to a crystal that really has none."], "caution": "Some of these results are doubtful; see the notes after them.", "values": {"refractive_index_at_long_wavelengths": 2.51, "electronic_permittivity": 6.28, "refractive_index_at_589_nm": 2.24, "refractive_index_at_589_nm_by_polarisation": {"along b": 2.19, "along a": 2.19, "perpendicular to the ab plane": 2.32}, "birefringence_at_long_wavelengths": 0.284, "birefringence_at_589_nm": 0.133, "abbe_number": null, "onset_of_direct_absorption_at_1_per_μm_eV": 1.31, "onset_above_band_gap_eV": 0.02, "onset_of_direct_absorption_at_10_per_μm_eV": 1.53, "direct_absorption_at_589_nm_per_μm": 4.5, "efficiency_of_an_ideal_solar_cell_0.5_μm_thick_by_direct_absorption_percent": 31.3}, "structure": {"cell": {"a": 7.936, "b": 13.744, "c": 8.845, "beta": 107.41}, "sites": [["Rb", "2a", 0, 0, 0], ["Rb", "4g", 0, 0.3312, 0], ["Y", "2d", 0, 0.5, 0.5], ["U", "4h", 0, 0.1664, 0.5], ["Te", "4i", 0.2429, 0, 0.7065], ["Te", "8j", 0.2315, 0.3369, 0.7056]], "relaxed_in": "r²SCAN+rVV10", "starting_structure": "a calculated one from the Alexandria database"}, "ground_state": {"method": "r²SCAN+rVV10", "program": "dft", "energy_above_hull_meV_per_atom": 1, "magnetic_order": "ferromagnetic", "kind_of_order_is_decided_in_this_method": false}, "notes_on_the_results": {"notes": ["Spin–orbit coupling takes much of r²SCAN+rVV10's gap, so this spectrum, which lacks it, may be far from the real one.", "Every transition is moved up by 0.93 eV, which makes the least direct gap 1.31 eV, as in HSE06. The band gap in HSE06 is 1.29 eV, and without phonons nothing is absorbed between the two.", "The transition across r²SCAN+rVV10's least direct gap, at the zone-boundary point k = (0, 1, 0), is weak: its Kane energy 2|p|²/m is 0.26 eV, as a mean over polarisations. The first transition at that point whose mean Kane energy is 1 eV or more lies 2.05 eV higher.", "The polarisations' onsets lie close together: their spread, from where one reaches 1 per μm to where all do, is 0.05 eV.", "Up to 8 eV, the mean ε₂, smoothed, has peaks of 3.4 at 1.6 eV, 7.4 at 4.0 eV and 7.9 at 6.6 eV.", "Light of 589 nm lies above the direct gap, so the index there is the real part of a complex one, which we haven't tested and which can change fast with the wavelength. The mean index rises by 0.2106 from 656 to 486 nm, for an Abbe number of 5.9, which doesn't count, since the crystal absorbs at or near those wavelengths.", "Sunlight (AM1.5G) offers 36.1 mA/cm² above the band gap of 1.29 eV, of which a film 500 nm thick on a mirror, with no reflection at its front, absorbs 34.2. With only the radiative loss of a perfect absorber with that gap, a film's efficiency would be 31.3%. That is as uncertain as the absorption near the edge.", "The shift exceeds the gap that it corrects, so the strength of the absorption near the edge is uncertain. Where that absorption is strong, the index is uncertain too, even at long wavelengths. In a magnet one shift for all transitions is crude, and those within an ion's own shell, which colour many such crystals, are missing. With uranium, spin–orbit coupling could lower the edge by as much as 1.2 eV. If p, d or f levels of uranium and Te form a band edge, spin–orbit coupling mixes them, which can brighten a weak or forbidden transition, though not one that parity forbids. r²SCAN+rVV10 misplaces the f levels of uranium, so the transitions from or to them are unreliable.", "The remaining notes are on the crystal's structure and ground state.", "The magnetic order is undecided, since the lowest states are too close to rank with confidence.", "The gap depends on the order: in r²SCAN+rVV10 and on the same k-points, another state, with opposed spins and no net moment, has a gap that is 0.09 eV wider.", "The magnetic order is in doubt, since the runs that ranked the orders may have filled the orbitals differently.", "In r²SCAN+rVV10, a gap as narrow as this crystal's is often half the real one, or less."]}, "run_times": {"this_property": ["HSE06 single point with band energies (12 atoms, 3×3×3 k-mesh, bands at 3 k-points, spin-polarised): 41 min on 16 vCPUs (Intel Xeon).", "HSE06 single point with band energies (12 atoms, 3×3×3 k-mesh, bands at 3 k-points, spin-polarised): 11 min on 32 vCPUs (Intel Xeon).", "PBEsol+U single point, 2 runs (12 atoms, 8 k-points, spin-polarised): 17 to 43 s each on 4 vCPUs (Intel Xeon).", "PBEsol+U search for the lowest filling of the orbitals (12 atoms, 8 k-points, spin-polarised, light settings): 47 s on 4 vCPUs (Intel Xeon).", "r²SCAN+rVV10 single point with independent-particle optics, 2 runs (12 atoms, 100 k-points, spin-polarised): 13 min (1 k-point for the optics, 46 empty bands) and 48 min (107 empty bands) on 16 vCPUs (Intel Xeon).", "Together these used 33 vCPU-hours."]}}